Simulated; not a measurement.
{"formula": "Sr2Au3Ga4Si", "space_group": "P-4m2", "property": "surface energy and work function", "of": {"face": "(0 0 1)", "terminations": ["half a plane of Au, with Sr at 1.31 Å beneath it as cut", "half a plane of Au, with 2 Ga at 1.42 Å beneath it as cut"]}, "method": {"name": "r²SCAN on a slab", "program": "dft", "known_error": "In our r²SCAN tests, work functions were 0.2 eV too low on average and up to 0.7 (37 faces of 16 crystals), and five elements' mean surface energies within 21% of measurement; compounds' are untested."}, "notes": ["The surface stress is rough: in our test on one face of a metal, it went from 0.8 to 1.9 N/m with the mesh and the thickness.", "The cut leaves half of one plane on each side, and a face that ends in a whole plane can have very different values.", "The slab's two sides differ, so its energy and stress are their means, and any pair of numbers is in the order of the terminations.", "The slab is bare and stoichiometric. A learned potential (PET-OMat) chose its cut and starting positions, from which r²SCAN relaxed it, with its middle held. A reconstruction may have been missed, and no other thickness was tried.", "The values leave out spin–orbit coupling."], "structure": {"cell": {"a": 4.406, "c": 10.812}, "sites": [["Sr", "2g", 0, 0.5, 0.2482], ["Au", "1a", 0, 0, 0], ["Au", "2g", 0, 0.5, 0.6311], ["Ga", "1c", 0.5, 0.5, 0.5], ["Ga", "1d", 0, 0, 0.5], ["Ga", "2g", 0, 0.5, 0.8683], ["Si", "1b", 0.5, 0.5, 0]], "relaxed_in": "r²SCAN", "starting_structure": "a calculated one from the Alexandria database", "slab": {"atoms": 40, "thickness_A": 21.6, "surface_cell": {"a": 6.23, "b": 6.23, "gamma": 90.0}}}, "values": {"mean_surface_energy_J_per_m2": 1.0, "work_function_eV": [3.17, 4.52], "mean_tensile_surface_stress_averaged_over_directions_N_per_m": 0.4, "outer_atoms_move_out_from_slab_middle_A": [{"Au": -0.46}, {"Au": -0.93}]}, "ground_state": {"method": "r²SCAN", "program": "dft", "energy_above_hull_meV_per_atom": 38, "magnetic_order": "none"}, "notes_on_the_results": {"notes": ["The cut breaks 20.6 Sr–Ga (3.50 Å), 12.9 Au–Ga (2.57 to 2.62 Å) and 10.3 Sr–Au (3.38 Å) bonds per nm², for the two new faces together.", "Another cut of this face gives 1.1 J/m², as the mean of its two sides."]}, "run_times": {"this_property": ["The learned potential PET-OMat, first guess at the structure, which DFT may not use (10 atoms): 12 s on 4 vCPUs (AMD EPYC).", "The learned potential PET-OMat, screening and relaxations of candidate slabs, 3 runs (at most 112 atoms): from 53 s (1 face) to 5.7 min (13 faces) on 16 vCPUs, summing to 7.9 min.", "r²SCAN relaxation in a fixed cell, 4 runs (cell with vacuum): from 53 s (30 atoms, 36 k-points, 5 steps) to 1.8 min (40 atoms, 18 k-points, 5 steps) on 16 vCPUs, summing to 5.4 min.", "r²SCAN single point, 8 runs: from 11 s (10 atoms, 1,014 k-points) to 1.8 min (40 atoms, 45 k-points, cell with vacuum) on 16 vCPUs, summing to 7.0 min.", "Together these used 5.4 vCPU-hours.", "These runs were for 4 cuts of its faces together."]}}